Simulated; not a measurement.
{"formula": "Mg2NiCuGe2", "space_group": "Ibam", "property": "Bader charges", "method": {"name": "r²SCAN, with Bader's analysis of the density", "program": "our DFT code", "known_error": "In our tests on over 100 crystals, our DFT code's and VASP's mean charges of an element differed by 0.01 e in the median, and by about 0.3 e at most, in perchlorates, where our DFT code's match a calculation with all the electrons."}, "notes": ["A Bader charge is not an oxidation state: in a salt it's usually smaller, and in an alloy it also counts how the atoms share the space.", "Our own script averages the atoms' charges, and gives any maximum of the density on a bond between two like atoms of a non-metal or metalloid to those atoms.", "Electrons between the atoms, as in an electride, count as an atom's unless the density has a maximum there."], "values": {"mean_charges_e": {"Mg": 1.6, "Ni": -0.46, "Cu": -0.36, "Ge": -1.18}, "mean_basin_volumes_Å3": {"Mg": 6.3, "Ni": 14.5, "Cu": 14.8, "Ge": 26.9}}, "structure": {"cell": {"a": 5.583, "b": 12.309, "c": 5.576}, "sites": [["Mg", "8j", 0.2463, 0.3402, 0], ["Ni", "4a", 0, 0, 0.25], ["Cu", "4b", 0.5, 0, 0.25], ["Ge", "8j", 0.2379, 0.1172, 0]], "relaxed_in": "r²SCAN", "starting_structure": "a calculated one from the Alexandria database"}, "ground_state": {"method": "r²SCAN", "program": "our DFT code", "energy_above_hull_meV_per_atom": 21, "magnetic_order": "none"}, "run_times": {"this_property": ["Our DFT code, r²SCAN single point with Bader charges (12 atoms, 480 k-points): 19 s on 16 vCPUs (AMD EPYC)."]}}